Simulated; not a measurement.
{"formula": "YTaO4", "space_group": "P2_1/c", "property": "effective masses", "method": {"name": "r²SCAN without spin–orbit coupling or phonons, as the bare bands' conductivity masses, averaged over each edge's carriers at 300 K", "program": "The DFT code and BoltzTraP2 26.3.1", "known_error": "We have no test on bands as narrow as its holes', whose masses depend strongly on the functional, and whose real carriers often hop as small polarons, while in our tests the electrons' masses of 12 semiconductors were 8% off HSE06's."}, "notes": ["A carrier's mass is the harmonic mean over directions.", "The distance to the next band is the least at one k-point, among the states within 0.1 eV of the edge.", "Spin–orbit coupling on its heavy atoms can change the masses markedly.", "Coordinates of k are in the reciprocal axes of the conventional cell.", "The remaining notes are on the crystal's structure and ground state.", "In a wide-gap oxide of Ti, V, Nb, Ta, Mo or W, the gap in r²SCAN is typically 0 to 15% below the measured edge of absorption, by our tests."], "caution": "The crystal's structure or ground state is in some doubt; see the notes after the results.", "structure": {"cell": {"a": 7.515, "b": 5.311, "c": 7.542, "beta": 98.26}, "sites": [["Y", "4e", 0.146, 0.2218, 0.3897], ["Ta", "4e", 0.336, 0.7295, 0.1856], ["O", "4e", 0.1112, 0.5127, 0.1705], ["O", "4e", 0.1743, 0.0014, 0.1195], ["O", "4e", 0.3317, 0.6278, 0.9365], ["O", "4e", 0.4336, 0.0976, 0.8097]], "relaxed_in": "r²SCAN", "starting_structure": "a calculated one from the Alexandria database"}, "values": {"electron_mass_mₑ": 1.7, "electron_masses_by_direction_mₑ": {"normal to the ab plane": 0.8, "along b": 2.8, "along a": 5.2}, "electron_density_of_states_mass_mₑ": 3.7, "effective_density_of_conduction_states_at_300_K_per_cm3": 1.8e+20, "conduction_bottom_at": "near k = (0.45, 0.46, 0.01)", "distance_to_the_next_conduction_band_eV": 0.0, "hole_mass_mₑ": 3.6, "hole_masses_by_direction_mₑ": {"along b": 2.0, "at 2° from a": 4.7, "at 2° from the normal to the ab plane": 8.8}, "hole_density_of_states_mass_mₑ": 6.1, "effective_density_of_valence_states_at_300_K_per_cm3": 3.8e+20, "valence_top_at": "near k = (0.33, 0, −0.22)", "distance_to_the_next_valence_band_eV": 0.0}, "ground_state": {"method": "r²SCAN", "program": "dft", "energy_above_hull_meV_per_atom": 21, "magnetic_order": "none"}, "notes_on_the_results": {"notes": ["The remaining notes are on the crystal's structure and ground state.", "The crystal lies 21 meV per atom above another structure of this formula, a measured one (COD 1535553) in space group P2/c."]}, "run_times": {"this_property": ["r²SCAN single point with band energies, 6 runs (24 atoms, 32 k-points): from 8 s (bands at 27 k-points) to 29 s (bands at 320 k-points) on 16 vCPUs (AMD EPYC), summing to 1.9 min.", "r²SCAN single point with band energies (24 atoms, 32 k-points, bands at 2 k-points): 11 s on 4 vCPUs (AMD EPYC).", "BoltzTraP2, band interpolation and Boltzmann transport (24 atoms, 14 bands, 589 irreducible k-points): 32 s on 4 vCPUs (AMD EPYC).", "Together these used 33 vCPU-minutes."]}}